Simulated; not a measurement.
{"formula": "Ho8CoGa3", "space_group": "P6_3mc", "property": "phonon-limited electrical resistivity", "method": {"name": "An attempt at harmonic phonons and their coupling to the electrons by linear response in r²SCAN, without spin–orbit coupling", "program": "our DFT code", "known_error": "In our tests it gave 0.35 to 1.6 times the measured resistivities of 37 compounds, and typically 0.85 times, but no crystal in those tests has 4f moments."}, "notes": ["The remaining notes are on the crystal's structure and ground state.", "Ho is calculated as trivalent, with its 4f electrons held in the core, so their moment and levels are left out. Its PAW file is pslibrary's, regenerated with an added f projector that was set by agreement with VASP."], "caution": "The crystal's structure or ground state is in some doubt; see the notes after the results.", "values": {"resistivity_300K_microohm_cm": null}, "structure": {"cell": {"a": 9.889, "c": 6.873}, "sites": [["Ho", "2a", 0, 0, 0], ["Ho", "2b", "1/3", "2/3", 0.0978], ["Ho", "6c", 0.1728, 0.8272, 0.7791], ["Ho", "6c", 0.4632, 0.5368, 0.4787], ["Co", "2b", "1/3", "2/3", 0.7122], ["Ga", "6c", 0.1638, 0.8362, 0.2281]], "relaxed_in": "r²SCAN", "starting_structure": "a calculated one from the Materials Project"}, "ground_state": {"method": "r²SCAN", "program": "our DFT code", "energy_above_hull_meV_per_atom": 0, "magnetic_order_without_4f_moments": "none"}, "notes_on_the_results": {"notes": ["No value is given. On its mesh of k-points, and without spin–orbit coupling, r²SCAN gives it a gap of about 0.2 eV, so the linear response wasn't started. The crystal may be a semiconductor, or a semimetal whose small pockets that mesh misses.", "The remaining notes are on the crystal's structure and ground state.", "The ground state's bands, in r²SCAN, touch or overlap only slightly, and that functional can close a real gap."]}, "run_times": {"this_property": ["Our DFT code, r²SCAN single point, 2 runs (24 atoms): 75 s (36 k-points) and 1.7 min (96 k-points) on 4 vCPUs (Intel Xeon).", "Our DFT code, r²SCAN relaxation (24 atoms, 96 k-points, 2 steps): 28 s on 16 vCPUs (Intel Xeon).", "Together these used 19 vCPU-minutes."]}}